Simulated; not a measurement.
{"formula": "AgCSO3F3", "space_group": "R-3", "property": "orbital make-up of the electronic states", "method": {"name": "r²SCAN+rVV10, with Löwdin's projections of the states", "program": "our DFT code", "known_error": "In our tests on 61 crystals, our DFT code and VASP agreed within 0.05 eV on a centre and 1 point on a share nine times in ten, but another choice of orbitals often changes a share by 10 to 60% of itself, and typically moves a centre by 0.1 eV, or by 0.3 for an early metal's d and 0.7 for a metal's p."}, "notes": ["Our DFT code projects the states on free atoms' orbitals, made orthogonal by Löwdin's method, and our own script averages over energy, so counts and shares are approximate.", "A shell's centre is the mean energy of the middle 80% of its filled states, over all its element's atoms, and its marks are the means around their 10% and 90% points. Its count includes its share of the bonds, so a formally empty shell has one too.", "Energies are from the valence-band top, and states are counted down to −12 eV. A shell may have gaps between its marks, so its centre is a mean and needn't be a level. Weight in a distant band can pull a mark far out, and the centre too.", "The shares of the highest filled and the lowest empty state are means over any states that are degenerate with them. Those within 0.3 eV can differ, since a flatter band nearby can outweigh that state.", "The remaining notes are on the crystal's structure and ground state.", "r²SCAN+rVV10 puts Cu's and Ag's filled d levels too high, so such a compound's gap is typically 0.8 to 1.5 eV too narrow, and can close."], "caution": "Some of these results are doubtful; see the notes after them.", "values": {"filled_shells": {"Ag 4d": {"electrons_per_atom": 9.9, "centre_eV": -1.37, "lower_mark_eV": -3.1, "upper_mark_eV": -0.5}, "C 2p": {"electrons_per_atom": 1.4, "centre_eV": -8.69, "lower_mark_eV": -10.8, "upper_mark_eV": -2.7}, "S 3p": {"electrons_per_atom": 1.4, "centre_eV": -6.86, "lower_mark_eV": -9.4, "upper_mark_eV": -4.1}, "O 2p": {"electrons_per_atom": 4.8, "centre_eV": -4.02, "lower_mark_eV": -7.5, "upper_mark_eV": -1.4}, "F 2p": {"electrons_per_atom": 5.1, "centre_eV": -5.99, "lower_mark_eV": -9.6, "upper_mark_eV": -4.0}}, "shares_within_0.3_eV_of_the_valence_band_top_percent": {"Ag 4d": 57, "O 2p": 42, "the rest": 1}, "shares_within_0.3_eV_of_the_conduction_band_bottom_percent": {"O 2p": 8, "C 2p": 5, "F 2p": 2, "Ag 4d": 2, "the rest": 84}, "shares_of_the_highest_filled_state_percent": {"Ag 4d": 55, "O 2p": 45}, "shares_of_the_lowest_empty_state_percent": {"O 2p": 7, "C 2p": 4, "F 2p": 2, "Ag 4d": 2, "the rest": 85}}, "structure": {"cell": {"a": 5.147, "c": 32.538}, "sites": [["Ag", "6c", 0, 0, 0.1654], ["C", "6c", 0, 0, 0.3831], ["S", "6c", 0, 0, 0.4399], ["O", "18f", 0.0072, 0.2784, 0.451], ["F", "18f", 0.0277, 0.2562, 0.6304]], "relaxed_in": "r²SCAN+rVV10", "starting_structure": "a measured one from the Crystallography Open Database"}, "ground_state": {"method": "r²SCAN+rVV10", "program": "our DFT code", "energy_above_hull_meV_per_atom": 127, "magnetic_order": "none"}, "notes_on_the_results": {"notes": ["What a shell has below the lowest energy that is counted, as in the 2s bands of N, O and F, is left out, so its count can be short. That limit may run through a band here, so the marks and centres of C 2p may depend on it.", "The rest of the states lies in shells that aren't named, such as most elements' outer s, or in no orbital, as between the atoms. At the conduction-band bottom it is so large that the named shells are a poor description. Most metals' empty p shells aren't projected on, so their neighbours' counts and shares take in part of that weight.", "The remaining notes are on the crystal's structure and ground state.", "Its volume ends 6% smaller than in the measured structure from which it began. The calculation leaves out thermal and zero-point expansion."]}, "run_times": {"this_property": ["Our DFT code, r²SCAN+rVV10 single point with density of states (18 atoms, 6×6×6 k-mesh, 13×13×13 k-mesh for the density of states): 34 s on 16 vCPUs (AMD EPYC)."]}}